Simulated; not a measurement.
{"formula": "Zr2NiPt", "space_group": "Amm2", "property": "electric field gradients and quadrupole couplings", "method": {"name": "r²SCAN", "program": "our DFT code", "known_error": "These runs use's own PAW data, which differ from the ground state's."}, "notes": ["The gradients are for atoms at rest. Vzz is the tensor's principal value of largest size. A coupling is the size of eQVzz/h, for the isotope's tabulated quadrupole moment Q (Stone, IAEA, INDC(NDS)-0833, 2021). A site's number counts its element's sites in the structure's order.", "Spin–orbit coupling is left out, which can move the gradients at and beside Pt. In our tests it moved some heavy elements' by next to nothing, and Bi's in Bi₂Se₃ by over half.", "We haven't compared a gradient at Pt with measurement, so the known error doesn't cover it."], "caution": "Some of these results are doubtful; see the notes after them.", "structure": {"cell": {"a": 4.155, "b": 3.394, "c": 10.197}, "sites": [["Zr", "2a", 0, 0, 0], ["Zr", "2b", 0.5, 0, 0.2821], ["Ni", "2a", 0, 0, 0.7346], ["Pt", "2b", 0.5, 0, 0.5591]], "relaxed_in": "r²SCAN", "starting_structure": "a calculated one from the Open Quantum Materials Database"}, "values": {"sites": {"Zr1": {"Vzz_1e21_V_per_m2": -1.27, "asymmetry": 0.35, "isotope": "91Zr", "quadrupole_coupling_size_MHz": 5.42, "highest_NQR_line_MHz": 1.59}, "Zr2": {"Vzz_1e21_V_per_m2": -3.58, "asymmetry": 0.34, "isotope": "91Zr", "quadrupole_coupling_size_MHz": 15.2, "highest_NQR_line_MHz": 4.47}, "Ni": {"Vzz_1e21_V_per_m2": 4.17, "asymmetry": 0.94, "isotope": "61Ni", "quadrupole_coupling_size_MHz": 16.3, "highest_NQR_line_MHz": 9.29}, "Pt": {"Vzz_1e21_V_per_m2": 32.0, "asymmetry": 0.28, "Vzz_axis": "along b"}}}, "ground_state": {"method": "r²SCAN", "program": "our DFT code", "energy_above_hull_meV_per_atom": 14, "magnetic_order": "none"}, "notes_on_the_results": {"notes": ["By Löwdin's projections in our DFT code, Pt's d orbitals hold 8.88 electrons, and dxy + dx²−y² − (dxz + dyz)/2 − dz² is −0.06, with z along the axis of Vzz. These counts move charge from anions to cations, so they compare only between sites with like neighbours, and to about 0.03 electron. A positive imbalance makes Vzz more positive, but uneven p orbitals, which aren't counted, often outweigh it.", "The gradient at Pt is what is left of large parts that cancel.", "The gradient at Ni is less sure than the known error says. In our repeats of gradients over 0.3 × 10²¹ V/m² that passed our other checks, our DFT code's and VASP's sizes differed by over a quarter at 17 of 48 sites of Ni, against 4% of the sites of most other elements.", "At Zr1, Zr2 and Ni, a coarser mesh of k-points may change the gradient by up to a quarter, or by 0.04 × 10²¹ V/m² where it is small.", "Where the asymmetry is near 1, Vzz's sign and axis say little.", "The remaining notes are on the crystal's structure and ground state.", "Another structure of this formula, one from Alexandria in space group P2_1/m, lies 11 meV per atom below the crystal."]}, "run_times": {"this_property": ["Our DFT code, r²SCAN single point with electric field gradients (4 atoms, 13,824 k-points): 3.1 min on 16 vCPUs (Intel Xeon).", "Our DFT code, r²SCAN single point with electric field gradients on a coarser k-mesh as a check (4 atoms, 5,616 k-points): 2.1 min on 4 vCPUs (Intel Xeon).", "Our DFT code, r²SCAN single point (4 atoms, 3,000 k-points): 53 s on 4 vCPUs (AMD EPYC).", "Together these used 62 vCPU-minutes."]}}